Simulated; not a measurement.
{"material": "ScGa₂ on CdTe(001)", "family": "metallic compounds on III–V and II–VI semiconductors", "design": {"semiconductor": "CdTe", "face": "(001)", "contact": "ScGa2"}, "name": "ScGa₂ on CdTe(001)", "semiconductor": "CdTe", "semiconductor_face": "(001)", "contact": "ScGa2", "contact_structure": "relaxed from COD 1523235", "contact_space_group": "Imma", "spin": "none, so any magnetic order is left out", "terminating_element": null, "segregated_element": null, "method": "Periodic cells of alternating semiconductor and contact, each with two interfaces and its own orientation of the contact, which takes the strain. The learned potential PET-MAD chose each cell's endings and arrangement. Our DFT code then relaxed all but the semiconductor's middle in r²SCAN (PAW, 480 eV). A barrier joins r²SCAN's Fermi level to the bulk's HSE06 band edges through the electrostatic potential in that middle, with spin–orbit coupling in the valence edge. It and the interface energy are means of the cell's two interfaces. The interface energy is against the bulk semiconductor and the strained contact, whose strain energy is the learned potential's, at the chemical potentials given, and against the pure element for any added atoms. A relaxation has settled once its forces are under 0.12 eV/Å and the next step promises under 0.03 eV, or once they are under 0.35 eV/Å and two steps have gained under 0.03 eV.", "check_against_measurements": {"summary": "This method failed its comparison with measurements on such contacts. Against 47 published barriers of cleanly laid contacts on III–V crystals, nearly all pure metals and two on an antimony-covered face, it was 0.30 eV off (root mean square), and 0.19 eV too low on average. The difference between two contacts on one crystal was 0.22 eV off, which is worse than the 0.17 eV of predicting none, though the difference between two semiconductors under one metal did beat that. These compounds, the ordered alloys and interface energies are unchecked. So these values are this method's, and aren't known to be a real contact's.", "properties": {}}, "notes": ["every interface is clean and at 0 K; the search lets the outer 3 to 4 Å of each crystal mix, which for a reactive metal can take up most or all of the contact, as that may be only 11 Å thick", "the search is short and can miss the lowest arrangement, and the barriers have no image lowering or band bending", "the k-mesh is shifted to leave out the zone's centre, so states at a band's very edge aren't sampled; a negative barrier means that the Fermi level lies in the band, and its size is rough", "VASP supplied the band edges' small steps from the k-mesh to the true extrema, and the spin–orbit shift", "the comparison with measurements above has no II–VI crystal; in a separate one, electron barriers on ZnS, ZnTe and CdTe were nearly 0.4 eV too low"], "caution": "Some of these results are doubtful; see the notes after them.", "electron_barrier_eV": 0.17, "hole_barrier_eV": 1.07, "hse06_band_gap_eV": 1.24, "interface_energy_J_per_m2": 0.32, "values_are": "means over the cells", "cells_without_a_result": 0, "barrier_standard_error_eV": 0.1, "barrier_standard_error_is": "from the difference between a cell's two interfaces", "chemical_potentials_against_the_elements_eV": {"Cd": -0.57, "Te": -0.57, "Sc": -0.96, "Ga": -0.48}, "cells": [{"contact_face": "(101)", "contact_strains_percent": [4.7, -6.2], "area_angstrom2": 86.1, "formula": "Cd28Ga36Sc26Te33", "electron_barrier_eV": 0.14, "hole_barrier_eV": 1.11, "interface_energy_J_per_m2": 0.18, "rough_electron_barriers_at_the_semiconductors_upper_and_lower_faces_from_the_field_in_its_middle_eV": [-0.04, 0.31], "k_mesh": [4, 4, 1], "largest_force_eV_per_angstrom": 0.07, "relaxation_settled": true, "thickest_mixed_layer_angstrom": 0.4, "contact_atoms": 62, "contact_atoms_over_3.6_angstrom_from_the_semiconductors": 45, "structure_from_the_learned_potential": {"lattice_angstrom": [[-9.278, 0.0, 0.0], [-4.639, -9.278, 0.0], [-0.794, 1.753, 38.006]], "species": ["Ga", "Ga", "Ga", "Ga", "Ga", "Ga", "Ga", "Ga", "Ga", "Ga", "Ga", "Ga", "Sc", "Sc", "Sc", "Sc", "Sc", "Sc", "Te", "Te", "Te", "Te", "Te", "Cd", "Cd", "Cd", "Cd", "Te", "Te", "Te", "Te", "Cd", "Cd", "Cd", "Cd", "Te", "Te", "Te", "Te", "Cd", "Cd", "Cd", "Cd", "Te", "Te", "Te", "Te", "Cd", "Cd", "Cd", "Cd", "Te", "Te", "Te", "Te", "Cd", "Cd", "Cd", "Cd", "Te", "Te", "Te", "Te", "Cd", "Cd", "Cd", "Cd", "Te", "Te", "Te", "Te", "Cd", "Cd", "Cd", "Cd", "Te", "Te", "Te", "Sc", "Sc", "Te", "Sc", "Sc", "Sc", "Sc", "Sc", "Sc", "Ga", "Ga", "Ga", "Ga", "Ga", "Ga", "Ga", "Ga", "Ga", "Ga", "Ga", "Ga", "Sc", "Sc", "Sc", "Sc", "Sc", "Sc", "Ga", "Ga", "Ga", "Ga", "Ga", "Ga", "Ga", "Ga", "Ga", "Ga", "Ga", "Ga", "Sc", "Sc", "Sc", "Sc", "Sc", "Sc"], "cartesian_positions_angstrom": [[-2.074, -2.727, -16.276], [-6.935, -5.793, -16.241], [-7.086, -2.212, -16.244], [-6.846, -8.378, -16.235], [-11.45, -5.376, -16.241], [-11.5, -8.819, -16.189], [-4.7, -1.974, -15.354], [-4.684, -5.863, -14.964], [-4.638, -8.403, -14.847], [-9.248, -8.702, -14.858], [-9.262, -5.331, -14.818], [-9.366, -2.77, -14.526], [-6.65, -3.978, -14.135], [-2.198, -0.915, -14.064], [-2.943, -3.968, -13.961], [-11.43, -7.06, -13.817], [-7.372, -0.932, -13.75], [-7.269, -7.065, -13.581], [-4.802, -2.242, -12.71], [-7.042, -5.014, -11.492], [-11.514, -5.026, -11.501], [-6.856, -9.026, -11.462], [-11.631, -8.782, -11.376], [-4.633, -4.776, -9.939], [-9.224, -9.22, -9.859], [-9.274, -4.683, -9.79], [-4.625, -9.176, -9.731], [-4.63, -2.36, -8.348], [-9.267, -2.312, -8.249], [-9.272, -6.968, -8.128], [-4.646, -6.912, -8.076], [-6.908, -2.323, -6.594], [-2.346, -2.322, -6.595], [-6.976, -6.956, -6.501], [-11.58, -6.958, -6.511], [-6.959, 0.0, -4.92], [-2.32, 0.0, -4.92], [-6.959, -4.639, -4.92], [-11.598, -4.639, -4.92], [-4.639, -4.639, -3.28], [-9.278, -4.639, -3.28], [0.0, 0.0, -3.28], [-4.639, 0.0, -3.28], [-4.639, -2.32, -1.64], [-9.278, -2.32, -1.64], [-4.639, -6.959, -1.64], [-9.278, -6.959, -1.64], [-11.598, -6.959, 0.0], [-6.959, -6.959, 0.0], [-6.959, -2.32, 0.0], [-2.32, -2.32, 0.0], [-11.598, -4.639, 1.64], [-6.959, -4.639, 1.64], [-6.959, 0.0, 1.64], [-2.32, 0.0, 1.64], [-9.278, -9.278, 3.28], [-4.639, -9.278, 3.28], [-4.639, -4.639, 3.28], [-9.278, -4.639, 3.28], [-9.278, -6.959, 4.92], [-4.639, -6.959, 4.92], [-4.639, -2.32, 4.92], [-9.278, -2.32, 4.92], [-2.341, -2.341, 6.596], [-6.952, -2.3, 6.456], [-11.594, -6.996, 6.542], [-6.943, -6.867, 6.55], [-6.684, -0.082, 8.171], [-2.724, -4.73, 8.222], [-6.811, -4.509, 8.229], [-7.037, -9.198, 8.216], [-9.393, -4.494, 9.048], [-9.137, -0.325, 9.353], [-4.542, -0.978, 10.066], [-5.149, -3.841, 10.599], [-9.251, -6.897, 10.852], [-4.715, -6.979, 10.898], [-10.507, -2.514, 11.048], [-6.923, -8.747, 11.523], [-11.664, -5.268, 11.536], [-7.006, -0.973, 12.017], [-4.025, -2.227, 12.821], [-8.668, -5.323, 13.195], [-13.305, -8.357, 13.339], [-9.686, -8.454, 13.354], [-4.997, -5.302, 13.433], [-9.392, -2.188, 13.606], [-2.27, -0.438, 14.156], [-2.328, -4.014, 14.21], [-11.501, -6.529, 14.226], [-6.934, -7.186, 14.234], [-6.962, -3.553, 14.354], [-6.896, -1.046, 14.707], [-4.516, -0.898, 15.533], [-4.688, -3.494, 15.561], [-9.287, -6.688, 15.572], [-4.737, -7.059, 15.654], [-9.419, -4.103, 15.659], [-9.446, -0.363, 15.708], [-2.149, -2.239, 16.586], [-11.423, -8.369, 16.636], [-6.805, -5.349, 16.649], [-7.643, -2.257, 17.091], [-7.531, -8.43, 17.046], [-2.931, -5.315, 17.012], [-5.026, -0.938, 18.047], [-4.99, -7.123, 18.131], [-9.698, -4.029, 18.126], [-0.397, -0.442, 18.163], [-9.618, -6.615, 18.068], [-5.043, -3.529, 18.08], [-7.386, -4.037, 19.264], [-2.737, -0.958, 19.236], [-11.976, -7.112, 19.279], [-2.765, -3.538, 19.246], [-7.358, -0.42, 19.279], [-7.337, -6.615, 19.252], [-9.47, -2.247, 20.321], [-9.379, -8.391, 20.256], [-4.835, -5.32, 20.308], [-5.578, -2.255, 20.71], [-5.575, -8.4, 20.715], [-10.184, -5.312, 20.636]]}, "structure_relaxed_in_r2scan": {"lattice_angstrom": [[-9.278, 0.0, 0.0], [-4.639, -9.278, 0.0], [-0.766, 1.724, 38.079]], "species": ["Ga", "Ga", "Ga", "Ga", "Ga", "Ga", "Ga", "Ga", "Ga", "Ga", "Ga", "Ga", "Sc", "Sc", "Sc", "Sc", "Sc", "Sc", "Te", "Te", "Te", "Te", "Te", "Cd", "Cd", "Cd", "Cd", "Te", "Te", "Te", "Te", "Cd", "Cd", "Cd", "Cd", "Te", "Te", "Te", "Te", "Cd", "Cd", "Cd", "Cd", "Te", "Te", "Te", "Te", "Cd", "Cd", "Cd", "Cd", "Te", "Te", "Te", "Te", "Cd", "Cd", "Cd", "Cd", "Te", "Te", "Te", "Te", "Cd", "Cd", "Cd", "Cd", "Te", "Te", "Te", "Te", "Cd", "Cd", "Cd", "Cd", "Te", "Te", "Te", "Sc", "Sc", "Te", "Sc", "Sc", "Sc", "Sc", "Sc", "Sc", "Ga", "Ga", "Ga", "Ga", "Ga", "Ga", "Ga", "Ga", "Ga", "Ga", "Ga", "Ga", "Sc", "Sc", "Sc", "Sc", "Sc", "Sc", "Ga", "Ga", "Ga", "Ga", "Ga", "Ga", "Ga", "Ga", "Ga", "Ga", "Ga", "Ga", "Sc", "Sc", "Sc", "Sc", "Sc", "Sc"], "cartesian_positions_angstrom": [[-2.119, -2.706, -16.313], [-6.902, -5.758, -16.243], [-7.033, -2.21, -16.271], [-6.838, -8.37, -16.252], [-11.458, -5.395, -16.256], [-11.504, -8.754, -16.192], [-4.667, -2.024, -15.336], [-4.662, -5.801, -14.974], [-4.655, -8.375, -14.885], [-9.21, -8.695, -14.971], [-9.273, -5.338, -14.877], [-9.335, -2.714, -14.729], [-6.68, -3.973, -14.131], [-2.192, -0.89, -14.083], [-2.852, -3.977, -13.938], [-11.476, -7.068, -13.834], [-7.394, -0.923, -13.776], [-7.288, -7.07, -13.595], [-4.791, -2.274, -12.713], [-7.053, -5.036, -11.483], [-11.531, -5.028, -11.451], [-6.866, -9.049, -11.449], [-11.625, -8.822, -11.369], [-4.652, -4.786, -9.945], [-9.226, -9.233, -9.868], [-9.279, -4.676, -9.793], [-4.626, -9.167, -9.747], [-4.641, -2.368, -8.329], [-9.274, -2.306, -8.241], [-9.274, -6.975, -8.127], [-4.654, -6.918, -8.066], [-6.924, -2.321, -6.604], [-2.352, -2.322, -6.609], [-6.987, -6.957, -6.511], [-11.581, -6.959, -6.526], [-6.959, 0.0, -4.92], [-2.32, 0.0, -4.92], [-6.959, -4.639, -4.92], [-11.598, -4.639, -4.92], [-4.639, -4.639, -3.28], [-9.278, -4.639, -3.28], [0.0, 0.0, -3.28], [-4.639, 0.0, -3.28], [-4.639, -2.32, -1.64], [-9.278, -2.32, -1.64], [-4.639, -6.959, -1.64], [-9.278, -6.959, -1.64], [-11.598, -6.959, 0.0], [-6.959, -6.959, 0.0], [-6.959, -2.32, 0.0], [-2.32, -2.32, 0.0], [-11.598, -4.639, 1.64], [-6.959, -4.639, 1.64], [-6.959, 0.0, 1.64], [-2.32, 0.0, 1.64], [-9.278, -9.278, 3.28], [-4.639, -9.278, 3.28], [-4.639, -4.639, 3.28], [-9.278, -4.639, 3.28], [-9.278, -6.959, 4.92], [-4.639, -6.959, 4.92], [-4.639, -2.32, 4.92], [-9.278, -2.32, 4.92], [-2.336, -2.345, 6.579], [-6.954, -2.272, 6.492], [-11.6, -7.02, 6.556], [-6.951, -6.851, 6.539], [-6.714, -0.064, 8.211], [-2.714, -4.716, 8.168], [-6.81, -4.512, 8.209], [-7.08, -9.194, 8.136], [-9.393, -4.431, 9.071], [-9.216, -0.292, 9.345], [-4.466, -0.894, 10.158], [-5.014, -3.764, 10.492], [-9.31, -6.85, 10.85], [-4.695, -6.946, 10.881], [-10.495, -2.48, 11.007], [-6.995, -8.472, 11.681], [-11.638, -5.234, 11.626], [-7.015, -0.957, 12.041], [-4.013, -2.231, 12.868], [-8.735, -5.373, 13.268], [-13.358, -8.376, 13.354], [-9.714, -8.457, 13.403], [-4.997, -5.33, 13.465], [-9.388, -2.244, 13.574], [-2.23, -0.451, 14.191], [-2.27, -4.044, 14.236], [-11.545, -6.55, 14.29], [-6.939, -7.197, 14.283], [-6.969, -3.579, 14.391], [-6.927, -1.046, 14.718], [-4.532, -0.888, 15.568], [-4.673, -3.537, 15.581], [-9.298, -6.725, 15.635], [-4.713, -7.077, 15.699], [-9.364, -4.091, 15.703], [-9.397, -0.428, 15.744], [-2.154, -2.256, 16.616], [-11.448, -8.405, 16.684], [-6.826, -5.362, 16.71], [-7.561, -2.276, 17.134], [-7.471, -8.45, 17.06], [-2.865, -5.328, 17.046], [-5.011, -0.925, 18.084], [-4.966, -7.131, 18.175], [-9.653, -4.0, 18.166], [-0.368, -0.506, 18.21], [-9.614, -6.64, 18.115], [-5.022, -3.57, 18.116], [-7.366, -4.049, 19.332], [-2.729, -0.952, 19.27], [-11.966, -7.119, 19.342], [-2.754, -3.582, 19.296], [-7.34, -0.478, 19.336], [-7.335, -6.67, 19.293], [-9.504, -2.272, 20.441], [-9.401, -8.408, 20.352], [-4.876, -5.349, 20.398], [-5.504, -2.269, 20.744], [-5.534, -8.422, 20.751], [-10.128, -5.331, 20.668]]}}, {"contact_face": "(121)", "contact_strains_percent": [5.8, -6.4], "area_angstrom2": 86.1, "formula": "Cd28Ga45Sc25Te33", "electron_barrier_eV": 0.21, "hole_barrier_eV": 1.04, "interface_energy_J_per_m2": 0.45, "rough_electron_barriers_at_the_semiconductors_upper_and_lower_faces_from_the_field_in_its_middle_eV": [0.11, 0.3], "k_mesh": [4, 4, 1], "largest_force_eV_per_angstrom": 0.082, "relaxation_settled": true, "thickest_mixed_layer_angstrom": 1.1, "contact_atoms": 70, "contact_atoms_over_3.6_angstrom_from_the_semiconductors": 53, "structure_from_the_learned_potential": {"lattice_angstrom": [[-9.278, 0.0, 0.0], [-4.639, -9.278, 0.0], [-3.983, 1.183, 39.954]], "species": ["Ga", "Ga", "Sc", "Sc", "Ga", "Ga", "Sc", "Sc", "Ga", "Ga", "Ga", "Ga", "Ga", "Ga", "Ga", "Ga", "Sc", "Ga", "Sc", "Sc", "Ga", "Sc", "Ga", "Te", "Te", "Cd", "Sc", "Te", "Cd", "Te", "Cd", "Cd", "Te", "Te", "Te", "Te", "Cd", "Cd", "Cd", "Cd", "Te", "Te", "Te", "Te", "Cd", "Cd", "Cd", "Cd", "Te", "Te", "Te", "Te", "Cd", "Cd", "Cd", "Cd", "Te", "Te", "Te", "Te", "Cd", "Cd", "Cd", "Cd", "Te", "Te", "Te", "Te", "Cd", "Cd", "Cd", "Cd", "Te", "Te", "Te", "Te", "Cd", "Cd", "Cd", "Cd", "Te", "Te", "Te", "Te", "Ga", "Te", "Sc", "Sc", "Sc", "Ga", "Sc", "Ga", "Ga", "Ga", "Ga", "Ga", "Ga", "Sc", "Sc", "Ga", "Ga", "Ga", "Ga", "Sc", "Sc", "Ga", "Ga", "Ga", "Ga", "Sc", "Sc", "Ga", "Ga", "Ga", "Ga", "Sc", "Sc", "Ga", "Ga", "Ga", "Ga", "Sc", "Sc", "Ga", "Ga", "Ga", "Ga", "Sc", "Sc", "Ga", "Ga"], "cartesian_positions_angstrom": [[-4.862, -5.113, -16.757], [-2.483, -0.513, -16.677], [-12.211, -7.333, -16.391], [-9.89, -2.742, -16.348], [-7.093, -0.829, -16.328], [-9.5, -5.518, -16.248], [-6.734, -7.126, -16.086], [-4.424, -2.456, -16.025], [-9.455, -8.878, -16.044], [-7.22, -4.375, -15.996], [-0.165, -0.05, -15.661], [-2.583, -4.637, -15.662], [-6.969, -2.57, -14.356], [-9.277, -7.18, -14.212], [-2.315, -2.824, -13.938], [-4.875, -7.584, -13.948], [-5.09, -4.788, -13.82], [-11.802, -6.447, -13.818], [-2.699, -0.001, -13.786], [-6.633, 0.032, -13.599], [-9.26, -1.562, -13.553], [-8.966, -4.514, -13.481], [-4.656, -1.907, -13.207], [-11.605, -4.833, -11.713], [-6.879, -5.064, -11.456], [-9.137, -7.218, -11.449], [-4.68, -7.103, -11.149], [-6.847, -9.138, -10.935], [-5.098, -2.827, -10.828], [-11.628, -8.936, -10.805], [-9.123, -9.233, -8.918], [-9.265, -0.1, -8.868], [-4.629, -6.689, -8.208], [-9.244, -6.58, -8.269], [-4.637, -2.547, -8.069], [-9.26, -2.713, -8.29], [-7.093, -2.334, -6.538], [-2.127, -2.344, -6.529], [-6.994, -6.931, -6.556], [-11.514, -6.943, -6.578], [-6.959, 0.0, -4.92], [-2.32, 0.0, -4.92], [-6.959, -4.639, -4.92], [-11.598, -4.639, -4.92], [-4.639, -4.639, -3.28], [-9.278, -4.639, -3.28], [0.0, 0.0, -3.28], [-4.639, 0.0, -3.28], [-4.639, -2.32, -1.64], [-9.278, -2.32, -1.64], [-4.639, -6.959, -1.64], [-9.278, -6.959, -1.64], [-11.598, -6.959, 0.0], [-6.959, -6.959, 0.0], [-6.959, -2.32, 0.0], [-2.32, -2.32, 0.0], [-11.598, -4.639, 1.64], [-6.959, -4.639, 1.64], [-6.959, 0.0, 1.64], [-2.32, 0.0, 1.64], [-9.278, -9.278, 3.28], [-4.639, -9.278, 3.28], [-4.639, -4.639, 3.28], [-9.278, -4.639, 3.28], [-9.278, -6.959, 4.92], [-4.639, -6.959, 4.92], [-4.639, -2.32, 4.92], [-9.278, -2.32, 4.92], [-2.315, -2.284, 6.572], [-6.958, -2.292, 6.578], [-11.593, -6.971, 6.502], [-6.956, -7.002, 6.501], [-6.982, -4.705, 8.138], [-11.625, -4.678, 8.157], [-11.624, -9.209, 8.235], [-6.949, -9.226, 8.259], [-4.674, -4.886, 9.748], [-9.302, -4.898, 9.736], [-9.295, -9.159, 9.854], [-4.638, -9.044, 9.925], [-9.229, -2.38, 11.102], [-4.621, -2.424, 11.163], [-9.32, -6.886, 11.78], [-4.659, -6.884, 11.778], [-6.95, -2.376, 12.383], [-2.496, -0.323, 13.421], [-11.727, -7.021, 13.735], [-6.757, -6.832, 13.96], [-9.708, -2.348, 13.963], [-6.878, -0.498, 14.006], [-4.548, -2.187, 14.107], [-9.322, -5.197, 14.054], [-6.94, -4.119, 14.22], [-2.506, -4.35, 14.456], [-13.766, -9.04, 14.703], [-9.185, -7.151, 15.708], [-6.942, -2.292, 15.945], [-5.001, -4.493, 16.295], [-7.24, -9.178, 16.353], [-4.555, -7.208, 16.303], [-2.223, -2.778, 16.395], [-11.45, -6.067, 16.517], [-9.272, -1.496, 16.666], [-11.04, -8.921, 16.651], [-8.821, -4.251, 16.694], [-4.559, -1.844, 16.984], [-6.991, -6.489, 16.947], [-11.343, -4.421, 18.399], [-13.714, -8.974, 18.305], [-7.227, -1.96, 18.789], [-9.489, -6.628, 18.736], [-6.71, -4.759, 18.734], [-4.396, -0.17, 18.812], [-6.775, -8.2, 19.0], [-4.429, -3.54, 18.986], [-1.661, -1.737, 19.086], [-3.989, -6.35, 19.028], [-11.406, -8.582, 19.436], [-9.056, -3.98, 19.523], [-4.272, -1.858, 20.798], [-6.608, -6.458, 20.73], [-4.748, -8.695, 21.194], [-2.422, -4.077, 21.226], [-8.91, -2.2, 21.224], [-11.256, -6.902, 21.225], [-8.976, -5.698, 21.462], [-6.632, -0.989, 21.45], [-8.463, -8.475, 21.48], [-6.19, -3.811, 21.465], [-4.32, -6.033, 21.886], [-1.967, -1.443, 21.957]]}, "structure_relaxed_in_r2scan": {"lattice_angstrom": [[-9.278, 0.0, 0.0], [-4.639, -9.278, 0.0], [-3.952, 1.188, 39.989]], "species": ["Ga", "Ga", "Sc", "Sc", "Ga", "Ga", "Sc", "Sc", "Ga", "Ga", "Ga", "Ga", "Ga", "Ga", "Ga", "Ga", "Sc", "Ga", "Sc", "Sc", "Ga", "Sc", "Ga", "Te", "Te", "Cd", "Sc", "Te", "Cd", "Te", "Cd", "Cd", "Te", "Te", "Te", "Te", "Cd", "Cd", "Cd", "Cd", "Te", "Te", "Te", "Te", "Cd", "Cd", "Cd", "Cd", "Te", "Te", "Te", "Te", "Cd", "Cd", "Cd", "Cd", "Te", "Te", "Te", "Te", "Cd", "Cd", "Cd", "Cd", "Te", "Te", "Te", "Te", "Cd", "Cd", "Cd", "Cd", "Te", "Te", "Te", "Te", "Cd", "Cd", "Cd", "Cd", "Te", "Te", "Te", "Te", "Ga", "Te", "Sc", "Sc", "Sc", "Ga", "Sc", "Ga", "Ga", "Ga", "Ga", "Ga", "Ga", "Sc", "Sc", "Ga", "Ga", "Ga", "Ga", "Sc", "Sc", "Ga", "Ga", "Ga", "Ga", "Sc", "Sc", "Ga", "Ga", "Ga", "Ga", "Sc", "Sc", "Ga", "Ga", "Ga", "Ga", "Sc", "Sc", "Ga", "Ga", "Ga", "Ga", "Sc", "Sc", "Ga", "Ga"], "cartesian_positions_angstrom": [[-4.854, -5.118, -16.741], [-2.509, -0.53, -16.68], [-12.189, -7.35, -16.385], [-9.867, -2.742, -16.361], [-7.132, -0.876, -16.319], [-9.466, -5.505, -16.271], [-6.753, -7.114, -16.081], [-4.441, -2.471, -16.038], [-9.486, -8.923, -16.044], [-7.194, -4.341, -16.009], [-0.184, -0.026, -15.703], [-2.556, -4.635, -15.673], [-7.008, -2.602, -14.298], [-9.268, -7.228, -14.259], [-2.344, -2.848, -13.937], [-4.818, -7.563, -13.975], [-5.07, -4.794, -13.849], [-11.769, -6.423, -13.795], [-2.574, -0.045, -13.794], [-6.768, 0.036, -13.585], [-9.284, -1.606, -13.637], [-8.998, -4.611, -13.493], [-4.662, -1.875, -13.268], [-11.642, -4.784, -11.709], [-6.856, -5.058, -11.45], [-9.045, -7.234, -11.531], [-4.679, -7.088, -11.21], [-6.83, -9.162, -10.918], [-5.076, -2.803, -10.884], [-11.609, -8.912, -10.781], [-9.121, -9.192, -8.952], [-9.246, -0.098, -8.911], [-4.632, -6.692, -8.19], [-9.249, -6.564, -8.216], [-4.634, -2.513, -8.086], [-9.259, -2.707, -8.274], [-7.079, -2.332, -6.555], [-2.142, -2.337, -6.546], [-6.989, -6.934, -6.575], [-11.53, -6.947, -6.593], [-6.959, 0.0, -4.92], [-2.32, 0.0, -4.92], [-6.959, -4.639, -4.92], [-11.598, -4.639, -4.92], [-4.639, -4.639, -3.28], [-9.278, -4.639, -3.28], [0.0, 0.0, -3.28], [-4.639, 0.0, -3.28], [-4.639, -2.32, -1.64], [-9.278, -2.32, -1.64], [-4.639, -6.959, -1.64], [-9.278, -6.959, -1.64], [-11.598, -6.959, 0.0], [-6.959, -6.959, 0.0], [-6.959, -2.32, 0.0], [-2.32, -2.32, 0.0], [-11.598, -4.639, 1.64], [-6.959, -4.639, 1.64], [-6.959, 0.0, 1.64], [-2.32, 0.0, 1.64], [-9.278, -9.278, 3.28], [-4.639, -9.278, 3.28], [-4.639, -4.639, 3.28], [-9.278, -4.639, 3.28], [-9.278, -6.959, 4.92], [-4.639, -6.959, 4.92], [-4.639, -2.32, 4.92], [-9.278, -2.32, 4.92], [-2.318, -2.294, 6.579], [-6.961, -2.299, 6.59], [-11.596, -6.977, 6.519], [-6.959, -7.0, 6.517], [-6.984, -4.704, 8.136], [-11.617, -4.679, 8.146], [-11.614, -9.222, 8.223], [-6.946, -9.238, 8.236], [-4.669, -4.891, 9.748], [-9.303, -4.929, 9.76], [-9.285, -9.162, 9.859], [-4.636, -9.055, 9.914], [-9.231, -2.389, 11.077], [-4.621, -2.432, 11.152], [-9.328, -6.931, 11.744], [-4.669, -6.889, 11.739], [-6.947, -2.384, 12.375], [-2.465, -0.348, 13.429], [-11.746, -7.023, 13.724], [-6.8, -6.827, 13.933], [-9.608, -2.349, 13.967], [-6.817, -0.48, 14.009], [-4.518, -2.204, 14.128], [-9.356, -5.213, 14.053], [-6.943, -4.12, 14.243], [-2.486, -4.33, 14.444], [-13.746, -9.017, 14.683], [-9.202, -7.163, 15.728], [-6.9, -2.303, 15.958], [-4.98, -4.52, 16.314], [-7.249, -9.186, 16.337], [-4.53, -7.255, 16.35], [-2.214, -2.786, 16.402], [-11.46, -6.05, 16.501], [-9.248, -1.488, 16.667], [-11.096, -8.899, 16.677], [-8.84, -4.261, 16.7], [-4.551, -1.841, 17.005], [-6.966, -6.506, 16.921], [-11.354, -4.438, 18.403], [-13.693, -9.009, 18.352], [-7.215, -1.972, 18.8], [-9.482, -6.64, 18.737], [-6.734, -4.781, 18.73], [-4.364, -0.178, 18.818], [-6.768, -8.187, 19.012], [-4.444, -3.546, 19.002], [-1.652, -1.728, 19.092], [-3.994, -6.353, 19.055], [-11.374, -8.58, 19.457], [-9.064, -3.98, 19.52], [-4.279, -1.872, 20.814], [-6.596, -6.473, 20.771], [-4.737, -8.703, 21.219], [-2.391, -4.086, 21.233], [-8.897, -2.214, 21.23], [-11.241, -6.902, 21.243], [-8.955, -5.697, 21.51], [-6.628, -0.993, 21.472], [-8.467, -8.469, 21.473], [-6.176, -3.818, 21.48], [-4.296, -6.022, 21.922], [-1.973, -1.423, 21.933]]}}], "notes_on_the_results": {"notes": ["in cells 1 and 2 the two interfaces together are rich in the semiconductor's anions, as the search could choose among a face's endings and add atoms; a real contact with fewer to draw on could have another barrier", "the chemical potentials given are in the middle of the range that the two crystals allow; the search could add or remove atoms at those, as if from a reservoir, and the interface energy includes what that gained; had the two crystals been their only source, with pure elements left over, the same cells would give about 1.1 J/m², or less if those elements reacted in turn", "at electron barriers under 0.12 eV the Fermi level is inside r²SCAN's own conduction band, whose electrons may hold the barrier up", "the calculated gap is 0.2 to 0.4 eV narrower than the measured one"]}, "run_times": ["structure search with the learned potential PET-MAD, 3 runs (123 to 167 atoms): 618 to 1,207 s each on 16 vCPUs (AMD EPYC, Intel Xeon).", "r²SCAN relaxation in our DFT code, 2 runs (123 to 131 atoms): 245 to 409 s each on 16 vCPUs (AMD EPYC, Intel Xeon).", "r²SCAN single point in our DFT code (123 atoms): 471 s on 60 vCPUs (AMD EPYC).", "r²SCAN single point in our DFT code (131 atoms): 145 s on 60 vCPUs (AMD EPYC)."]}